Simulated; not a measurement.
{"formula": "NiSi", "space_group": "Pnma", "property": "relaxed structure and ground state", "method": {"name": "PBEsol", "program": "dft", "in_general": "The crystal is relaxed with density functional theory in a plane-wave PAW code, using PBEsol, a GGA functional, with spin. DFT starts from a learned potential's guess (PET-MAD or PET-OMat) where that lies near the starting structure, and from the starting structure too where the guess goes far. A few collinear magnetic orders are tried wherever a moment survives, and the relaxation keeps the starting symmetry unless such an order lowers it. All this is at 0 K, for perfectly ordered crystals, without zero-point energy, spin–orbit coupling, a Hubbard U or long-range dispersion forces."}, "values": {"volume_Å3_per_atom": 11.8, "density_g_per_cm3": 6.11, "formation_energy_eV_per_atom": -0.59, "band_gap_eV": 0.0, "magnetic_order": "none"}, "structure": {"cell": {"a": 5.099, "b": 3.359, "c": 5.513}, "sites": [["Ni", "4c", 0.0094, 0.25, 0.187], ["Si", "4c", 0.1788, 0.25, 0.5869]], "relaxed_in": "PBEsol", "starting_structure": "a measured one from the Crystallography Open Database", "before_relaxation": {"space_group": "Pnma", "cell": {"a": 5.173, "b": 3.338, "c": 5.605}, "sites": [["Ni", "4c", 0.0078, 0.25, 0.1875], ["Si", "4c", 0.1787, 0.25, 0.5825]]}}, "measured": ["Measured at an unlisted temperature: a = 5.173 Å, b = 3.338 Å and c = 5.605 Å (Lord et al., Journal of Applied Crystallography, 2015; COD 2300558). The relaxed volume is 2.4% smaller. In the measured cell, the relaxed fractional coordinates put every atom within 0.03 Å of its measured place."], "notes_on_the_results": {"notes": ["Relaxed NiSi: space group Pnma, 8 atoms in the primitive cell, 11.80 Å³ per atom, 6.11 g/cm³", "Neighbours: Ni has 6 Si at 2.26 to 2.38 Å and 4 Ni (2 at 2.64 and 2 at 2.66 Å). Si has 6 Ni at 2.26 to 2.38 Å and 2 Si at 2.66 Å.", "Formation energy: −0.590 eV per atom, from ferromagnetic fcc Ni (space group Fm-3m) and Si (space group Fd-3m).", "Magnetism: no moments. No lower state came from starting with parallel spins.", "Band gap (PBEsol): none, so it is a metal. Its electrons could fill whole bands, but these overlap the next by at least 1.83 eV. The density of states at the Fermi level, averaged over about 0.1 eV, is 0.25 per eV per atom."]}, "run_times": {"this_calculation": ["PBEsol single point, 5 runs (8 atoms): from 4 s (350 k-points, light settings) to 14 s (924 k-points) on 4 vCPUs, summing to 41 s.", "PBEsol relaxation (8 atoms, 400 k-points, 9 steps): 70 s on 4 vCPUs (Intel Xeon).", "PBEsol single point with band energies (8 atoms, 480 k-points, bands at 390 k-points): 34 s on 4 vCPUs (Intel Xeon).", "Together these used 9.7 vCPU-minutes."]}}